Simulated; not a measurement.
{"formula": "LaIrZn3", "space_group": "Cmcm", "property": "electric field gradients and quadrupole couplings", "method": {"name": "r²SCAN", "program": "dft", "known_error": "These runs use's own PAW data, which differ from the ground state's."}, "notes": ["The gradients are for atoms at rest. Vzz is the tensor's principal value of largest size. A coupling is the size of eQVzz/h, for the isotope's tabulated quadrupole moment Q (Stone, IAEA, INDC(NDS)-0833, 2021). A site's number counts its element's sites in the structure's order.", "Spin–orbit coupling is left out, which can move the gradients at and beside Ir. In our tests it moved some heavy elements' by next to nothing, and Bi's in Bi₂Se₃ by over half."], "caution": "Some of these results are doubtful; see the notes after them.", "structure": {"cell": {"a": 6.165, "b": 11.087, "c": 5.561}, "sites": [["La", "4c", 0, 0.242, 0.25], ["Ir", "4c", 0, 0.8604, 0.25], ["Zn", "4c", 0, 0.6332, 0.25], ["Zn", "8e", 0.2456, 0, 0]], "relaxed_in": "r²SCAN", "starting_structure": "a calculated one from the Alexandria database"}, "values": {"sites": {"La": {"Vzz_1e21_V_per_m2": 9.04, "asymmetry": 0.88, "isotope": "139La", "quadrupole_coupling_size_MHz": 45.0, "highest_NQR_line_MHz": 8.85}, "Ir": {"Vzz_1e21_V_per_m2": 26.7, "asymmetry": 0.06, "Vzz_axis": "along c", "isotope": "191Ir", "quadrupole_coupling_size_MHz": 526, "highest_NQR_line_MHz": 263}, "Zn1": {"Vzz_1e21_V_per_m2": -7.19, "asymmetry": 0.56, "isotope": "67Zn", "quadrupole_coupling_size_MHz": 21.2, "highest_NQR_line_MHz": 6.03}, "Zn2": {"Vzz_1e21_V_per_m2": -3.47, "asymmetry": 0.46, "isotope": "67Zn", "quadrupole_coupling_size_MHz": 10.2, "highest_NQR_line_MHz": 2.96}}}, "ground_state": {"method": "r²SCAN", "program": "dft", "energy_above_hull_meV_per_atom": 52, "magnetic_order": "none"}, "notes_on_the_results": {"notes": ["By Löwdin's projections in the DFT code, Ir's d orbitals hold 8.43 electrons, and dxy + dx²−y² − (dxz + dyz)/2 − dz² is +0.02, with z along the axis of Vzz. These counts move charge from anions to cations, so they compare only between sites with like neighbours, and to about 0.03 electron. A positive imbalance makes Vzz more positive, but uneven p orbitals, which aren't counted, often outweigh it.", "The gradient at Ir is less sure than the known error says.", "At La, Zn1 and Zn2, a coarser mesh of k-points may change the gradient by up to a quarter, or by 0.04 × 10²¹ V/m² where it is small.", "Where the asymmetry is near 1, Vzz's sign and axis say little."]}, "run_times": {"this_property": ["r²SCAN single point with electric field gradients (10 atoms, 2,200 k-points): 92 s on 4 vCPUs (Intel Xeon).", "r²SCAN single point with electric field gradients on a coarser k-mesh as a check (10 atoms, 1,024 k-points): 2.0 min on 4 vCPUs (Intel Xeon).", "r²SCAN single point (10 atoms, 504 k-points): 41 s on 4 vCPUs (AMD EPYC).", "Together these used 17 vCPU-minutes."]}}